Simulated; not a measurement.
{"formula": "TlLuTe2", "space_group": "R-3m", "property": "Seebeck coefficient against doping and temperature", "of": {"carriers": "holes"}, "method": {"name": "Boltzmann equation at a constant relaxation time, on r²SCAN's bands with spin–orbit coupling and without rVV10", "program": "The DFT code and BoltzTraP2 26.3.1", "known_error": "In our tests on 18 doped crystals with gaps under 1 eV in r²SCAN, it missed 76 measured coefficients by 24 μV/K in the median, and nine in ten by under 100. Our checks add no k-points between the lines that a note describes, so a value can occasionally be off by several times what they show, above all where many bands cross near an edge, as in a supercell."}, "notes": ["The undoped values hang on the gap, and the coefficient above all on the assumption that electrons and holes have the same relaxation time. At 300 K they hold only for a perfect crystal, since a real one's defects can outnumber so few carriers.", "Each mass is that of one parabolic band with as many holes and the same conductivity or Seebeck coefficient. Those are of the holes alone, and count the undoped crystal's own among them.", "The values without an axis are for grains of all orientations side by side.", "While one sign of carrier conducts, the coefficient depends on how the relaxation time changes with energy, and not on its length. The second set of values has scattering in proportion to the density of states, which in doped crystals missed measurements by more, nearly always falling short, and sometimes had the wrong sign.", "The highest power factor is sought among the dopings of 10¹⁷ to 10²¹ per cm³ that give the coefficient the carriers' own sign, and leave the Fermi level within 0.5 eV of the gap.", "Doping only moves the Fermi level in the static crystal's bands, which is crude at 10²¹ per cm³. Phonon drag and polarons are left out, and whether the crystal can be so doped or so heated isn't calculated.", "The remaining notes are on the crystal's structure and ground state.", "Without spin–orbit coupling, a narrow gap in r²SCAN+rVV10 of a compound of Sb, Te, Hg or Tl can be too wide as well as too narrow.", "With spin–orbit coupling a gap in r²SCAN+rVV10 is usually too narrow, so it needn't be nearer the real one than the gap without."], "caution": "Some of these results are doubtful; see the notes after them.", "values": {"net_doping_per_cm3": [1e+18, 1e+19, 1e+20, 1e+21], "seebeck_coefficient_microvolt_per_K": {"300 K": [285, 116, 33, null], "600 K": [372, 192, 66, null], "900 K": [197, 238, 98, null]}, "seebeck_coefficient_with_scattering_by_density_of_states_microvolt_per_K": {"300 K": [236, 76, 11, null], "600 K": [320, 138, 24, null], "900 K": [308, 182, 41, null]}, "seebeck_coefficient_by_axis_microvolt_per_K": {"a": {"300 K": [285, 116, 35, null], "600 K": [369, 193, 69, null], "900 K": [113, 236, 103, null]}, "c": {"300 K": [285, 116, 32, null], "600 K": [376, 192, 63, null], "900 K": [331, 240, 91, null]}}, "conductivity_over_relaxation_time_1e18_per_ohm_m_s": {"300 K": [0.14, 1.3, 9.9, null], "600 K": [0.13, 1.2, 9.7, null], "900 K": [0.28, 1.2, 9.3, null]}, "conductivity_over_relaxation_time_by_axis_1e18_per_ohm_m_s": {"a": {"300 K": [0.12, 1.1, 8.3, null], "600 K": [0.11, 1.0, 8.2, null], "900 K": [0.26, 0.97, 8.0, null]}, "c": {"300 K": [0.19, 1.8, 13, null], "600 K": [0.17, 1.6, 13, null], "900 K": [0.33, 1.5, 12, null]}}, "undoped_seebeck_coefficient_microvolt_per_K": {"300 K": 360, "600 K": 158, "900 K": 99}, "undoped_seebeck_coefficient_with_scattering_by_density_of_states_microvolt_per_K": {"300 K": 1018, "600 K": 503, "900 K": 331}, "undoped_seebeck_coefficient_by_axis_microvolt_per_K": {"a": {"300 K": 83, "600 K": -6, "900 K": -18}, "c": {"300 K": 881, "600 K": 468, "900 K": 320}}, "undoped_conductivity_over_relaxation_time_1e18_per_ohm_m_s": {"300 K": 1.6e-05, "600 K": 0.018, "900 K": 0.23}, "undoped_conductivity_over_relaxation_time_by_axis_1e18_per_ohm_m_s": {"a": {"300 K": 1.6e-05, "600 K": 0.018, "900 K": 0.23}, "c": {"300 K": 1.7e-05, "600 K": 0.019, "900 K": 0.24}}, "undoped_carriers_of_each_sign_per_cm3": {"300 K": 81000000000000.0, "600 K": 1e+17, "900 K": 1.4e+18}, "fermi_level_below_the_valence_band_top_eV": {"300 K": [-0.02, 0.08, 0.32, null], "600 K": [-0.1, 0.04, 0.31, null], "900 K": [-0.14, 0.0, 0.29, null]}, "conductivity_mass_in_electron_masses": {"300 K": [0.2, 0.21, 0.28, null], "600 K": [0.22, 0.23, 0.29, null], "900 K": [0.24, 0.25, 0.3, null]}, "seebeck_mass_in_electron_masses": {"300 K": [0.19, 0.2, 0.24, null], "600 K": [0.2, 0.21, 0.24, null], "900 K": [0.22, 0.22, 0.25, null]}, "highest_power_factor_over_relaxation_time_1e10_W_per_m_K2_s": {"300 K": 1.8, "600 K": 5.0, "900 K": 9.2}, "doping_at_that_power_factor_per_cm3": {"300 K": 8e+18, "600 K": 3e+19, "900 K": 6e+19}, "seebeck_coefficient_at_that_power_factor_microvolt_per_K": {"300 K": 130, "600 K": 131, "900 K": 127}, "gap_of_these_bands_eV": 0.62}, "structure": {"cell": {"a": 4.336, "c": 24.289}, "sites": [["Tl", "3a", 0, 0, 0], ["Lu", "3b", 0, 0, 0.5], ["Te", "6c", 0, 0, 0.2369]], "relaxed_in": "r²SCAN+rVV10", "starting_structure": "a calculated one from the Materials Project"}, "ground_state": {"method": "r²SCAN+rVV10", "program": "dft", "energy_above_hull_meV_per_atom": 0, "magnetic_order": "none"}, "notes_on_the_results": {"notes": ["The undoped crystal's own electrons and holes change the coefficient by 10 μV/K or more up to 10¹⁸ per cm³ at 900 K, and the second set's often at heavier doping and lower temperature too. Those values hang on the gap, and on giving electrons and holes the same relaxation time. r²SCAN usually makes a gap too narrow. HSE06 gives these bands a gap of 0.79 eV.", "The bands have a gap of 0.62 eV, against a gap of 0.77 eV without spin–orbit coupling.", "Within 0.3 eV of their top, the valence bands have maxima at the zone-boundary point k = (0, 0, 1.5) (one valley). Here k is in the reciprocal axes of the conventional cell. Valleys with a barrier of under 15 meV between them count as one. Where two bands cross, the interpolation can make the crossing look like a valley.", "The sums count the calculated bands' states within 1.2 eV of the band edges, with BoltzTraP2's limit on the Fermi function's argument (fd._FD_XMAX) set to 60. For the second set, our script finds the mean squared velocity at each energy in bins of 0.005 meV, on up to eight randomly shifted k-meshes.", "BoltzTraP2 interpolated the bands from 1,296 k-points that symmetry leaves distinct, and misses further points near the edges by about 1 meV. The crystal's lattice planes lie up to 8.1 Å apart, so each k-point near a band edge was put on a line of 16 across the zone, at right angles to those planes. As a check, the sums were repeated with lines of half as many, and with a Fourier series that is smoother from one line to the next, each time with other random shifts. That changes the given tables of Seebeck coefficients and conductivities by 5% or less, with a coefficient's size taken as at least 86 μV/K and at most 500.", "A null Seebeck coefficient at one doping is where the Fermi level would lie over 0.5 eV beyond the gap, which wasn't calculated."]}, "run_times": {"this_property": ["r²SCAN single point, 2 runs (4 atoms): 6 s (81 k-points) and 7 s (338 k-points) on 4 vCPUs.", "r²SCAN single point with band energies, 2 runs (4 atoms, 196 k-points): 7 s (bands at 14 k-points) and 10 s (bands at 99 k-points) on 4 vCPUs.", "r²SCAN+SOC single point with band energies, 3 runs (4 atoms, 196 k-points): from 8 s (bands at 42 k-points) to 15 s (bands at 165 k-points) on 16 vCPUs (AMD EPYC), summing to 37 s.", "r²SCAN+SOC single point with band energies, 5 runs (4 atoms, 196 k-points): from 47 s to 3.4 min (both of those: bands at 202 k-points) on 4 vCPUs (Intel Xeon), summing to 10 min.", "BoltzTraP2, band interpolation and Boltzmann transport, 3 runs (4 atoms, 4 bands): from 9 s (656 irreducible k-points) to 15 s (1,296 irreducible k-points) on 4 vCPUs (AMD EPYC), summing to 37 s.", "BoltzTraP2, band interpolation and search for valleys (4 atoms, 4 bands, 291 irreducible k-points): 3 s on 4 vCPUs (AMD EPYC).", "Together these used 54 vCPU-minutes."]}}